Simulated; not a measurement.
{"formula": "Mg2SiO4", "space_group": "Pnma", "property": "relaxed structure and ground state", "method": {"name": "LDA", "program": "dft", "in_general": "The crystal is relaxed with density functional theory in a plane-wave PAW code, using LDA, the local density approximation, with spin. DFT starts from a learned potential's guess (PET-MAD or PET-OMat) where that lies near the starting structure, and from the starting structure too where the guess goes far. A few collinear magnetic orders are tried wherever a moment survives, and the relaxation keeps the starting symmetry unless such an order lowers it. All this is at 0 K, for perfectly ordered crystals, without zero-point energy, spin–orbit coupling, a Hubbard U or long-range dispersion forces.", "caveats": ["Its PAW files were made for PBE, and in tests two programs' LDA formation energies typically differed by 0.01 eV per atom, and by 0.02 in oxides."]}, "values": {"volume_Å3_per_atom": 10.0, "density_g_per_cm3": 3.34, "formation_energy_eV_per_atom": -3.163, "band_gap_eV": 4.95, "least_direct_gap_eV": 4.95, "magnetic_order": "none"}, "structure": {"cell": {"a": 10.059, "b": 5.907, "c": 4.714}, "sites": [["Mg", "4a", 0, 0, 0], ["Mg", "4c", 0.2236, 0.25, 0.4913], ["Si", "4c", 0.4059, 0.25, 0.9273], ["O", "4c", 0.0545, 0.25, 0.722], ["O", "4c", 0.4083, 0.25, 0.2693], ["O", "8d", 0.1637, 0.5311, 0.2754]], "relaxed_in": "LDA", "starting_structure": "a measured one from the Crystallography Open Database", "before_relaxation": {"space_group": "Pnma", "cell": {"a": 10.201, "b": 5.983, "c": 4.755}, "sites": [["Mg", "4a", 0, 0, 0], ["Mg", "4c", 0.2227, 0.25, 0.4915], ["Si", "4c", 0.406, 0.25, 0.9264], ["O", "4c", 0.0531, 0.25, 0.7211], ["O", "4c", 0.4084, 0.25, 0.2653], ["O", "8d", 0.1627, 0.5332, 0.2778]]}}, "measured": ["Measured at an unlisted temperature: a = 10.201 Å, b = 5.983 Å and c = 4.755 Å (Yamazaki and Toraya, Journal of Applied Crystallography, 1999; COD 9014297). The relaxed volume is 3.5% smaller. In the measured cell, the relaxed fractional coordinates put every atom within 0.02 Å of its measured place."], "notes_on_the_results": {"notes": ["Relaxed Mg₂SiO₄: space group Pnma, 28 atoms in the primitive cell, 10.00 Å³ per atom, 3.34 g/cm³", "Neighbours: Mg1 has 6 O (4 at 2.05 and 2 at 2.11 Å) [MgO₆ octahedron, angles 76 to 104°]. Mg2 has 6 O at 2.02 to 2.18 Å [MgO₆ octahedron, angles 73 to 109°]. Si has 4 O (1 at 1.61, 2 at 1.64 and 1 at 1.65 Å) [SiO₄ tetrahedron, angles 102 to 116°]. O1 has 1 Si at 1.65 Å and 3 Mg (1 at 2.02 and 2 at 2.05 Å). O2 has 1 Si at 1.61 Å and 3 Mg (2 at 2.05 and 1 at 2.13 Å). O3 has 1 Si at 1.64 Å and 3 Mg (1 at 2.04, 1 at 2.11 and 1 at 2.18 Å). The shortest Mg–Si distance is 2.67 Å, Mg–Mg 2.95 Å and Si–Si 3.57 Å.", "Formation energy: −3.163 eV per atom, from hcp Mg (space group P6_3/mmc), Si (space group Fd-3m) and O₂ molecules.", "Magnetism: no moments survive from a start with parallel spins.", "Band gap (LDA): 4.95 eV, direct, at Γ."]}, "run_times": {"this_calculation": ["LDA single point, 2 runs (28 atoms): 18 s (144 k-points) and 27 s (36 k-points, spin-polarised) on 4 vCPUs (Intel Xeon).", "LDA relaxation (28 atoms, 36 k-points, 6 steps): 57 s on 4 vCPUs (Intel Xeon).", "LDA single point with band energies (28 atoms, 36 k-points, bands at 72 k-points): 7 s on 16 vCPUs (AMD EPYC).", "LDA single point with band energies (28 atoms, 36 k-points, bands at 4 k-points): 15 s on 4 vCPUs (Intel Xeon).", "Together these used 9.7 vCPU-minutes."]}}